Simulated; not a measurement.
{"formula": "Y2VB6", "space_group": "P6/mmm", "property": "electric field gradients and quadrupole couplings", "method": {"name": "r²SCAN", "program": "dft", "known_error": "In our tests on 74 crystals, none a known magnet or with a U, 83 quadrupole couplings lay typically 10% from the measured ones, but small ones can be far off, and in four salts with nearly degenerate d orbitals Fe's Mössbauer splittings were mostly 1.6 to 3 times too large."}, "notes": ["The gradients are for atoms at rest. Vzz is the tensor's principal value of largest size. A coupling is the size of eQVzz/h, for the isotope's tabulated quadrupole moment Q (Stone, IAEA, INDC(NDS)-0833, 2021).", "The gradients are those of the magnetic state, whose order, uneven filling of the orbitals or slight distortion can give a site a gradient or an asymmetry that the structure's symmetry forbids. Where it makes a site's atoms differ, the largest is given. An NQR line leaves out the hyperfine field of that order, which would split it.", "The remaining notes are on the crystal's structure and ground state.", "r²SCAN can give a metal moments that are too large, or that the real one lacks, and can choose the wrong order."], "caution": "Some of these results are doubtful; see the notes after them.", "values": {"sites": {"Y": {"Vzz_1e21_V_per_m2": -1.76, "asymmetry": 0.0}, "V": {"Vzz_1e21_V_per_m2": 3.25, "asymmetry": 0.0, "isotope": "51V", "quadrupole_coupling_size_MHz": 4.08, "highest_NQR_line_MHz": 0.874}, "B": {"Vzz_1e21_V_per_m2": -1.04, "asymmetry": 0.18, "Vzz_axis": "at right angles to c", "isotope": "11B", "quadrupole_coupling_size_MHz": 1.02, "highest_NQR_line_MHz": 0.512}}}, "structure": {"cell": {"a": 5.533, "c": 3.626}, "sites": [["Y", "2c", "1/3", "2/3", 0], ["V", "1a", 0, 0, 0], ["B", "6k", 0.3156, 0, 0.5]], "relaxed_in": "r²SCAN", "starting_structure": "a guess, made by putting other elements into a known structure and scaling its cell"}, "ground_state": {"method": "r²SCAN", "program": "dft", "energy_above_hull_meV_per_atom": 105, "magnetic_order": "antiferromagnetic"}, "notes_on_the_results": {"notes": ["By Löwdin's projections, B's p orbital along the axis of Vzz holds 0.90 electrons, and the two across it 0.84 each on average. These counts move charge from anions to cations, so they compare only between sites with like neighbours, and to about 0.03 electron. In our tests an imbalance of under 0.2 electron followed the gradient poorly.", "At Y and V, a coarser mesh of k-points may change the gradient by up to a quarter, or by 0.04 × 10²¹ V/m² where it is small."]}, "run_times": {"this_property": ["r²SCAN single point with electric field gradients, 2 runs (18 atoms, spin-polarised): 12 s (567 k-points) and 19 s (1,296 k-points) on 16 vCPUs (AMD EPYC).", "r²SCAN single point (18 atoms, 567 k-points, spin-polarised): 14 s on 16 vCPUs (AMD EPYC).", "Together these used 12 vCPU-minutes."]}}